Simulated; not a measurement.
{"material": "amorphous Al₀.₅Sc₀.₅O₁.₂₉N₀.₁₄ on GaN", "family": "amorphous insulators on GaN and silicon carbide", "design": {"channel": "GaN", "host": "Sc", "guest": "Al", "share": 0.5, "nitrogen": 0.1}, "what": "one periodic stack of amorphous Al₀.₅Sc₀.₅O₁.₂₉N₀.₁₄ and GaN(0001), with two interfaces", "formula": "Al25Ga120Sc25H18N128O72", "method": "Quenched from the melt with the learned potential PET-MAD, and partly relaxed in r²SCAN with the channel's inner planes held. The barriers use this stack's line-up, HSE06 edges for the channel, and dielectric-dependent PBE0 edges for the vibrating glass. The channel is two mirrored halves, whose backs are capped with hydrogen and face each other across a gap.", "check_against_measurements": {"summary": "Barriers for holes were compared with 18 photoemission values from three groups, mostly of simple oxides on GaN. A change of insulator within one group's values was 0.63 eV off, against 1.03 eV for predicting no change, but among the metal oxides alone it was hardly better than predicting no change. Barriers for electrons failed the same check (1.6 eV off, no better than no change), and oxynitrides, the interface's own dipole and the other properties are unchecked.", "properties": {"barrier for holes": {"bar": "missed, with an error in a change of 0.63 eV, where 0.5 was allowed and predicting no change gives 1.03", "least_change_taken_as_resolved": "0.65 eV"}}, "failed": {"barrier for electrons": "an error in a change of 1.63 eV, against a bar of 0.50 and 1.60 for predicting no change"}}, "known_limit": "Against 12 measured cases on GaN and SiC, ten of this method's conduction edges were within about 0.8 eV, as often high as low. MgO's was about 3 eV too low, and that of an oxide of Al and Ti 1.5 eV too high. So a change in the barrier for electrons between insulators was no better than predicting none.", "caveats": ["By our own rule, a cell is partly crystallised if its cations' strongest Bragg peak is over half a perfect crystal's. Glassy ones have 0.15 to 0.4 of it, and some lie between.", "The hybrid's gaps of these glasses can miss those of real films by about 2 eV either way. Silica's is 9.9 eV against a measured 8.9 (Afanas'ev and Stesmans, 2000), and MgO's barriers on GaN are 2.3 eV for holes and 0.1 for electrons, against a measured 1.2 and 2.8 (Supardan and colleagues, 2019)."], "against_photoemission": "This very pair wasn't compared. In the check's Al₂O₃ on GaN, the insulator's conduction edge over the channel's valence edge is 0.13 eV above the median of 3 series of measurements (whose values span 0.8 eV), and the barrier for holes is within 0.1 eV of the median of 2 series of measurements (whose values span 0.8 eV). In the check's Al₀.₆₄Ti₀.₃₆O₁.₆₈ on GaN, the insulator's conduction edge over the channel's valence edge is 1.55 eV above one group's measured value, and the barrier for holes is 0.66 eV above one group's measured value. Nitrogen moves the valence edge, and this design may miss by another amount.", "quench_ps": 13.8, "partly_crystallised": false, "strongest_bragg_peak_of_the_cations": 0.191, "barriers_ev": {"electrons": 1.964, "holes": 0.631}, "r2scan_gap_at_one_k_point_ev": 1.394, "largest_force_left_ev_angstrom": 0.099, "structure_from_learned_potential": {"lattice_angstrom": [[9.567, 5.524, 0.0], [-9.567, 5.524, 0.0], [0.0, 0.0, 45.74]], "sites_fractional": [["Ga", 0.0, 0.4976, 0.6145], ["Ga", 0.165, 0.8312, 0.6103], ["Ga", 0.0, 0.9935, 0.6144], ["Ga", 0.1649, 0.3272, 0.6133], ["Ga", 0.3297, 0.6633, 0.609], ["Ga", 0.3323, 0.1617, 0.6129], ["Ga", 0.5012, 0.5024, 0.6117], ["Ga", 0.6695, 0.8358, 0.612], ["Ga", 0.4969, 0.9984, 0.6105], ["Ga", 0.6613, 0.3294, 0.6143], ["Ga", 0.8329, 0.6698, 0.6147], ["Ga", 0.832, 0.1614, 0.616], ["N", 0.1618, 0.661, 0.598], ["N", 0.3318, 0.9963, 0.5972], ["N", 0.165, 0.161, 0.5996], ["N", 0.3299, 0.4957, 0.5988], ["N", 0.4987, 0.8314, 0.5981], ["N", 0.4982, 0.3322, 0.5992], ["N", 0.6677, 0.6689, 0.5986], ["N", 0.8378, 0.0019, 0.5997], ["N", 0.6685, 0.1661, 0.6003], ["N", 0.8311, 0.4983, 0.6018], ["N", 0.9972, 0.8299, 0.5986], ["N", 0.9969, 0.3291, 0.6008], ["Ga", 0.1652, 0.6656, 0.5557], ["Ga", 0.3331, 0.9998, 0.5554], ["Ga", 0.1663, 0.1654, 0.5569], ["Ga", 0.3328, 0.4986, 0.556], ["Ga", 0.5004, 0.8334, 0.5557], ["Ga", 0.4998, 0.3328, 0.5566], ["Ga", 0.6674, 0.6672, 0.5563], ["Ga", 0.8347, 0.0011, 0.5569], ["Ga", 0.6681, 0.1674, 0.5569], ["Ga", 0.8332, 0.5002, 0.5577], ["Ga", 0.9988, 0.8331, 0.5563], ["Ga", 0.9993, 0.3326, 0.5574], ["N", 0.0, 0.5, 0.5426], ["N", 0.1667, 0.8333, 0.5426], ["N", 0.0, 0.0, 0.5426], ["N", 0.1667, 0.3333, 0.5426], ["N", 0.3333, 0.6667, 0.5426], ["N", 0.3333, 0.1667, 0.5426], ["N", 0.5, 0.5, 0.5426], ["N", 0.6667, 0.8333, 0.5426], ["N", 0.5, 0.0, 0.5426], ["N", 0.6667, 0.3333, 0.5426], ["N", 0.8333, 0.6667, 0.5426], ["N", 0.8333, 0.1667, 0.5426], ["Ga", 0.0, 0.5, 0.4998], ["Ga", 0.1667, 0.8333, 0.4998], ["Ga", 0.0, 0.0, 0.4998], ["Ga", 0.1667, 0.3333, 0.4998], ["Ga", 0.3333, 0.6667, 0.4998], ["Ga", 0.3333, 0.1667, 0.4998], ["Ga", 0.5, 0.5, 0.4998], ["Ga", 0.6667, 0.8333, 0.4998], ["Ga", 0.5, 0.0, 0.4998], ["Ga", 0.6667, 0.3333, 0.4998], ["Ga", 0.8333, 0.6667, 0.4998], ["Ga", 0.8333, 0.1667, 0.4998], ["N", 0.1667, 0.6667, 0.4859], ["N", 0.3333, 1.0, 0.4859], ["N", 0.1667, 0.1667, 0.4859], ["N", 0.3333, 0.5, 0.4859], ["N", 0.5, 0.8333, 0.4859], ["N", 0.5, 0.3333, 0.4859], ["N", 0.6667, 0.6667, 0.4859], ["N", 0.8333, 1.0, 0.4859], ["N", 0.6667, 0.1667, 0.4859], ["N", 0.8333, 0.5, 0.4859], ["N", 0.0, 0.8333, 0.4859], ["N", 1.0, 0.3333, 0.4859], ["Ga", 0.1667, 0.6667, 0.4431], ["Ga", 0.3333, 1.0, 0.4431], ["Ga", 0.1667, 0.1667, 0.4431], ["Ga", 0.3333, 0.5, 0.4431], ["Ga", 0.5, 0.8333, 0.4431], ["Ga", 0.5, 0.3333, 0.4431], ["Ga", 0.6667, 0.6667, 0.4431], ["Ga", 0.8333, 1.0, 0.4431], ["Ga", 0.6667, 0.1667, 0.4431], ["Ga", 0.8333, 0.5, 0.4431], ["Ga", 0.0, 0.8333, 0.4431], ["Ga", 1.0, 0.3333, 0.4431], ["N", 0.0, 0.5, 0.4291], ["N", 0.1667, 0.8333, 0.4291], ["N", 0.0, 0.0, 0.4291], ["N", 0.1667, 0.3333, 0.4291], ["N", 0.3333, 0.6667, 0.4291], ["N", 0.3333, 0.1667, 0.4291], ["N", 0.5, 0.5, 0.4291], ["N", 0.6667, 0.8333, 0.4291], ["N", 0.5, 0.0, 0.4291], ["N", 0.6667, 0.3333, 0.4291], ["N", 0.8333, 0.6667, 0.4291], ["N", 0.8333, 0.1667, 0.4291], ["Ga", 0.0, 0.5, 0.3863], ["Ga", 0.1667, 0.8333, 0.3863], ["Ga", 0.0, 0.0, 0.3863], ["Ga", 0.1667, 0.3333, 0.3863], ["Ga", 0.3333, 0.6667, 0.3863], ["Ga", 0.3333, 0.1667, 0.3863], ["Ga", 0.5, 0.5, 0.3863], ["Ga", 0.6667, 0.8333, 0.3863], ["Ga", 0.5, 0.0, 0.3863], ["Ga", 0.6667, 0.3333, 0.3863], ["Ga", 0.8333, 0.6667, 0.3863], ["Ga", 0.8333, 0.1667, 0.3863], ["N", 0.1667, 0.6667, 0.3723], ["N", 0.3333, 1.0, 0.3723], ["N", 0.1667, 0.1667, 0.3723], ["N", 0.3333, 0.5, 0.3723], ["N", 0.5, 0.8333, 0.3723], ["N", 0.5, 0.3333, 0.3723], ["N", 0.6667, 0.6667, 0.3723], ["N", 0.8333, 1.0, 0.3723], ["N", 0.6667, 0.1667, 0.3723], ["N", 0.8333, 0.5, 0.3723], ["N", 0.0, 0.8333, 0.3723], ["N", 1.0, 0.3333, 0.3723], ["H", 0.3333, 1.0, 0.35], ["H", 0.1667, 0.1667, 0.35], ["H", 0.3333, 0.5, 0.35], ["H", 0.5, 0.8333, 0.35], ["H", 0.6667, 0.6667, 0.35], ["H", 0.6667, 0.1667, 0.35], ["H", 0.8333, 0.5, 0.35], ["H", 0.0, 0.8333, 0.35], ["H", 1.0, 0.3333, 0.35], ["Ga", 0.0025, 0.4986, 0.9988], ["Ga", 0.1667, 0.8345, 0.0005], ["Ga", 0.9992, 0.0012, 0.0003], ["Ga", 0.1714, 0.3331, 0.9951], ["Ga", 0.3311, 0.664, 0.9988], ["Ga", 0.3334, 0.1667, 0.0001], ["Ga", 0.5012, 0.4998, 0.0002], ["Ga", 0.6687, 0.8359, 0.0014], ["Ga", 0.4995, 0.9958, 0.0023], ["Ga", 0.6686, 0.3313, 0.0014], ["Ga", 0.8343, 0.6652, 0.9994], ["Ga", 0.8364, 0.1659, 0.0016], ["N", 0.1663, 0.6673, 0.0135], ["N", 0.3326, 0.9995, 0.0146], ["N", 0.1676, 0.1681, 0.0135], ["N", 0.335, 0.5006, 0.0134], ["N", 0.4981, 0.8285, 0.0141], ["N", 0.5019, 0.3326, 0.014], ["N", 0.6687, 0.6668, 0.0135], ["N", 0.8345, 0.9998, 0.015], ["N", 0.6676, 0.164, 0.0151], ["N", 0.8349, 0.4991, 0.0136], ["N", 0.9983, 0.8328, 0.014], ["N", 0.0059, 0.334, 0.0134], ["Ga", 0.1667, 0.6666, 0.0564], ["Ga", 0.3328, 0.0001, 0.0571], ["Ga", 0.1669, 0.168, 0.0561], ["Ga", 0.3328, 0.4996, 0.056], ["Ga", 0.4991, 0.8318, 0.0569], ["Ga", 0.5, 0.3331, 0.0568], ["Ga", 0.667, 0.6663, 0.0566], ["Ga", 0.834, 0.0002, 0.0574], ["Ga", 0.6671, 0.1664, 0.0574], ["Ga", 0.8342, 0.5002, 0.0566], ["Ga", 0.9997, 0.8334, 0.0567], ["Ga", 0.0023, 0.3341, 0.056], ["N", 0.0, 0.5, 0.0708], ["N", 0.1667, 0.8333, 0.0708], ["N", 0.0, 0.0, 0.0708], ["N", 0.1667, 0.3333, 0.0708], ["N", 0.3333, 0.6667, 0.0708], ["N", 0.3333, 0.1667, 0.0708], ["N", 0.5, 0.5, 0.0708], ["N", 0.6667, 0.8333, 0.0708], ["N", 0.5, 0.0, 0.0708], ["N", 0.6667, 0.3333, 0.0708], ["N", 0.8333, 0.6667, 0.0708], ["N", 0.8333, 0.1667, 0.0708], ["Ga", 0.0, 0.5, 0.1136], ["Ga", 0.1667, 0.8333, 0.1136], ["Ga", 0.0, 0.0, 0.1136], ["Ga", 0.1667, 0.3333, 0.1136], ["Ga", 0.3333, 0.6667, 0.1136], ["Ga", 0.3333, 0.1667, 0.1136], ["Ga", 0.5, 0.5, 0.1136], ["Ga", 0.6667, 0.8333, 0.1136], ["Ga", 0.5, 0.0, 0.1136], ["Ga", 0.6667, 0.3333, 0.1136], ["Ga", 0.8333, 0.6667, 0.1136], ["Ga", 0.8333, 0.1667, 0.1136], ["N", 0.1667, 0.6667, 0.1276], ["N", 0.3333, 1.0, 0.1276], ["N", 0.1667, 0.1667, 0.1276], ["N", 0.3333, 0.5, 0.1276], ["N", 0.5, 0.8333, 0.1276], ["N", 0.5, 0.3333, 0.1276], ["N", 0.6667, 0.6667, 0.1276], ["N", 0.8333, 1.0, 0.1276], ["N", 0.6667, 0.1667, 0.1276], ["N", 0.8333, 0.5, 0.1276], ["N", 0.0, 0.8333, 0.1276], ["N", 1.0, 0.3333, 0.1276], ["Ga", 0.1667, 0.6667, 0.1703], ["Ga", 0.3333, 1.0, 0.1703], ["Ga", 0.1667, 0.1667, 0.1703], ["Ga", 0.3333, 0.5, 0.1703], ["Ga", 0.5, 0.8333, 0.1703], ["Ga", 0.5, 0.3333, 0.1703], ["Ga", 0.6667, 0.6667, 0.1703], ["Ga", 0.8333, 1.0, 0.1703], ["Ga", 0.6667, 0.1667, 0.1703], ["Ga", 0.8333, 0.5, 0.1703], ["Ga", 0.0, 0.8333, 0.1703], ["Ga", 1.0, 0.3333, 0.1703], ["N", 0.0, 0.5, 0.1843], ["N", 0.1667, 0.8333, 0.1843], ["N", 0.0, 0.0, 0.1843], ["N", 0.1667, 0.3333, 0.1843], ["N", 0.3333, 0.6667, 0.1843], ["N", 0.3333, 0.1667, 0.1843], ["N", 0.5, 0.5, 0.1843], ["N", 0.6667, 0.8333, 0.1843], ["N", 0.5, 0.0, 0.1843], ["N", 0.6667, 0.3333, 0.1843], ["N", 0.8333, 0.6667, 0.1843], ["N", 0.8333, 0.1667, 0.1843], ["Ga", 0.0, 0.5, 0.2271], ["Ga", 0.1667, 0.8333, 0.2271], ["Ga", 0.0, 0.0, 0.2271], ["Ga", 0.1667, 0.3333, 0.2271], ["Ga", 0.3333, 0.6667, 0.2271], ["Ga", 0.3333, 0.1667, 0.2271], ["Ga", 0.5, 0.5, 0.2271], ["Ga", 0.6667, 0.8333, 0.2271], ["Ga", 0.5, 0.0, 0.2271], ["Ga", 0.6667, 0.3333, 0.2271], ["Ga", 0.8333, 0.6667, 0.2271], ["Ga", 0.8333, 0.1667, 0.2271], ["N", 0.1667, 0.6667, 0.2411], ["N", 0.3333, 1.0, 0.2411], ["N", 0.1667, 0.1667, 0.2411], ["N", 0.3333, 0.5, 0.2411], ["N", 0.5, 0.8333, 0.2411], ["N", 0.5, 0.3333, 0.2411], ["N", 0.6667, 0.6667, 0.2411], ["N", 0.8333, 1.0, 0.2411], ["N", 0.6667, 0.1667, 0.2411], ["N", 0.8333, 0.5, 0.2411], ["N", 0.0, 0.8333, 0.2411], ["N", 1.0, 0.3333, 0.2411], ["H", 0.3333, 1.0, 0.2634], ["H", 0.1667, 0.1667, 0.2634], ["H", 0.3333, 0.5, 0.2634], ["H", 0.5, 0.8333, 0.2634], ["H", 0.6667, 0.6667, 0.2634], ["H", 0.6667, 0.1667, 0.2634], ["H", 0.8333, 0.5, 0.2634], ["H", 0.0, 0.8333, 0.2634], ["H", 1.0, 0.3333, 0.2634], ["O", 0.0342, 0.1513, 0.7703], ["O", 0.265, 0.1621, 0.7505], ["Al", 0.3882, 0.8766, 0.8632], ["Sc", 0.2444, 0.2867, 0.7786], ["Sc", 0.4152, 0.6134, 0.7768], ["O", 0.3948, 0.0917, 0.7015], ["Al", 0.8715, 0.8279, 0.6813], ["O", 0.481, 0.4626, 0.7834], ["N", 0.5321, 0.8432, 0.701], ["O", 0.0678, 0.6751, 0.7911], ["O", 0.8405, 0.1697, 0.9609], ["N", 0.8274, 0.9549, 0.703], ["Al", 0.4901, 0.8306, 0.6625], ["Sc", 0.3366, 0.4627, 0.676], ["O", 0.6749, 0.1572, 0.7003], ["O", 0.0007, 0.663, 0.894], ["Sc", 0.6674, 0.6839, 0.9403], ["O", 0.5787, 0.7101, 0.8115], ["Sc", 0.8719, 0.3425, 0.6844], ["O", 0.3464, 0.9017, 0.8027], ["Sc", 0.9991, 0.6692, 0.9389], ["O", 0.0069, 0.8361, 0.7059], ["O", 0.2999, 0.1772, 0.8104], ["O", 0.6541, 0.6161, 0.8749], ["Sc", 0.459, 0.8312, 0.9323], ["O", 0.67, 0.2957, 0.9603], ["Al", 0.1719, 0.674, 0.6667], ["O", 0.8114, 0.6825, 0.6544], ["O", 0.4487, 0.3997, 0.848], ["O", 0.6805, 0.848, 0.9608], ["Sc", 0.6578, 0.5047, 0.6773], ["O", 0.8115, 0.0193, 0.8186], ["Al", 0.3635, 0.3471, 0.9434], ["Sc", 0.3453, 0.1253, 0.8915], ["N", 0.3394, 0.1663, 0.9573], ["O", 0.1745, 0.3135, 0.6535], ["O", 0.6572, 0.8719, 0.6509], ["O", 0.6595, 0.3548, 0.8729], ["Al", 0.3524, 0.7447, 0.7166], ["O", 0.4279, 0.3392, 0.9073], ["O", 0.4244, 0.3935, 0.7024], ["Sc", 0.6629, 0.1622, 0.8852], ["O", 0.0188, 0.3073, 0.7047], ["O", 0.2095, 0.1578, 0.8675], ["O", 0.5027, 0.1244, 0.9123], ["O", 0.8401, 0.1611, 0.6581], ["Al", 0.6346, 0.8851, 0.8183], ["Sc", 0.8037, 0.4021, 0.8399], ["O", 0.7735, 0.2666, 0.7569], ["N", 0.9982, 0.4897, 0.9566], ["O", 0.2441, 0.4437, 0.7562], ["O", 0.3431, 0.1233, 0.6511], ["O", 0.0075, 0.0112, 0.9594], ["O", 0.1555, 0.8101, 0.6499], ["O", 0.5623, 0.3221, 0.7309], ["O", 0.9974, 0.973, 0.6552], ["O", 0.0245, 0.5112, 0.7386], ["Al", 0.8378, 0.3187, 0.9471], ["O", 0.8335, 0.289, 0.9097], ["O", 0.0296, 0.5087, 0.6555], ["O", 0.4233, 0.0515, 0.8574], ["O", 0.6354, 0.3099, 0.6554], ["Sc", 0.6426, 0.8101, 0.8848], ["O", 0.9851, 0.9042, 0.7804], ["O", 0.3312, 0.6831, 0.6509], ["O", 0.6075, 0.9646, 0.788], ["Sc", 0.8418, 0.0189, 0.9332], ["Sc", 0.054, 0.0254, 0.7431], ["Sc", 0.9836, 0.3083, 0.8826], ["Sc", 0.7679, 0.173, 0.7975], ["O", 0.8279, 0.4915, 0.6955], ["O", 0.9733, 0.1268, 0.8977], ["Al", 0.2757, 0.2737, 0.839], ["Sc", 0.9523, 0.6408, 0.7225], ["Sc", 0.8692, 0.7122, 0.8689], ["O", 0.5082, 0.5216, 0.6515], ["O", 0.309, 0.6664, 0.9577], ["N", 0.1377, 0.2917, 0.8221], ["N", 0.2096, 0.3619, 0.9543], ["O", 0.2549, 0.5904, 0.8073], ["O", 0.5193, 0.6973, 0.9151], ["O", 0.1411, 0.5012, 0.904], ["O", 0.578, 0.6867, 0.7482], ["O", 0.9364, 0.3857, 0.8002], ["O", 0.6458, 0.2452, 0.8133], ["Al", 0.0485, 0.032, 0.8832], ["O", 0.218, 0.7686, 0.7003], ["Al", 0.1344, 0.4447, 0.7287], ["Sc", 0.997, 0.052, 0.8105], ["O", 0.2217, 0.7511, 0.8493], ["Al", 0.8951, 0.4463, 0.7669], ["Al", 0.1592, 0.0097, 0.9473], ["O", 0.1447, 0.8477, 0.9596], ["Al", 0.1403, 0.6321, 0.8801], ["N", 0.8181, 0.5652, 0.759], ["Al", 0.1006, 0.4348, 0.8196], ["Al", 0.7145, 0.0194, 0.6858], ["Al", 0.371, 0.2254, 0.7189], ["Al", 0.4483, 0.9207, 0.7716], ["O", 0.8141, 0.2275, 0.8541], ["O", 0.544, 0.8758, 0.8515], ["O", 0.1498, 0.9938, 0.9091], ["O", 0.5159, 0.4947, 0.9593], ["Sc", 0.9156, 0.7075, 0.7932], ["O", 0.4864, 0.9927, 0.962], ["O", 0.1657, 0.1223, 0.7013], ["Sc", 0.5979, 0.5483, 0.8223], ["O", 0.3276, 0.7974, 0.8982], ["Sc", 0.6162, 0.5161, 0.7467], ["Sc", 0.4364, 0.1131, 0.8114], ["Sc", 0.0263, 0.1518, 0.6801], ["Al", 0.5012, 0.1508, 0.9492], ["Al", 0.217, 0.7279, 0.811], ["O", 0.3674, 0.7585, 0.7546], ["O", 0.2679, 0.5648, 0.7041], ["Al", 0.6172, 0.198, 0.7359], ["O", 0.4852, 0.0811, 0.7594], ["N", 0.8046, 0.5945, 0.8301], ["Al", 0.4999, 0.1413, 0.6695], ["O", 0.8317, 0.6579, 0.9578], ["O", 0.4977, 0.9919, 0.6522], ["O", 0.0404, 0.4815, 0.8529], ["O", 0.8114, 0.834, 0.909], ["O", 0.7126, 0.6687, 0.705], ["Al", 0.5538, 0.4313, 0.88], ["Sc", 0.1957, 0.9659, 0.6815], ["Al", 0.1724, 0.4988, 0.9423], ["O", 0.6593, 0.9804, 0.9072], ["O", 0.9626, 0.9108, 0.8542], ["Al", 0.6588, 0.7922, 0.7175]]}, "structure_after_r2scan": {"lattice_angstrom": [[9.567, 5.524, 0.0], [-9.567, 5.524, 0.0], [0.0, 0.0, 45.74]], "sites_fractional": [["Ga", 0.002, 0.5007, 0.6152], ["Ga", 0.1652, 0.8331, 0.6108], ["Ga", 0.9994, 0.9962, 0.6148], ["Ga", 0.1648, 0.3292, 0.6143], ["Ga", 0.3313, 0.667, 0.6099], ["Ga", 0.3305, 0.1628, 0.6124], ["Ga", 0.5005, 0.5015, 0.6129], ["Ga", 0.6685, 0.8342, 0.6118], ["Ga", 0.4982, 0.0014, 0.6106], ["Ga", 0.6614, 0.331, 0.6144], ["Ga", 0.8335, 0.6721, 0.6146], ["Ga", 0.8314, 0.1628, 0.617], ["N", 0.1631, 0.6633, 0.5982], ["N", 0.3322, 0.9977, 0.5973], ["N", 0.1638, 0.1634, 0.5997], ["N", 0.3306, 0.4981, 0.5996], ["N", 0.4993, 0.8343, 0.5981], ["N", 0.498, 0.3328, 0.5992], ["N", 0.6664, 0.6671, 0.5986], ["N", 0.8365, 0.0032, 0.6001], ["N", 0.6696, 0.1685, 0.6003], ["N", 0.8321, 0.5002, 0.6021], ["N", 0.9978, 0.8329, 0.5988], ["N", 0.9968, 0.3308, 0.6014], ["Ga", 0.1654, 0.6658, 0.556], ["Ga", 0.3331, 0.9998, 0.5556], ["Ga", 0.1659, 0.1658, 0.557], ["Ga", 0.3328, 0.4989, 0.5566], ["Ga", 0.5003, 0.8338, 0.5558], ["Ga", 0.4999, 0.3332, 0.5567], ["Ga", 0.6669, 0.6667, 0.5565], ["Ga", 0.8348, 0.0016, 0.5572], ["Ga", 0.6684, 0.1677, 0.5571], ["Ga", 0.8334, 0.5004, 0.5579], ["Ga", 0.999, 0.8335, 0.5565], ["Ga", 0.9992, 0.3327, 0.5579], ["N", 0.0, 0.5, 0.5426], ["N", 0.1667, 0.8333, 0.5426], ["N", 0.0, 0.0, 0.5426], ["N", 0.1667, 0.3333, 0.5426], ["N", 0.3333, 0.6667, 0.5426], ["N", 0.3333, 0.1667, 0.5426], ["N", 0.5, 0.5, 0.5426], ["N", 0.6667, 0.8333, 0.5426], ["N", 0.5, 0.0, 0.5426], ["N", 0.6667, 0.3333, 0.5426], ["N", 0.8333, 0.6667, 0.5426], ["N", 0.8333, 0.1667, 0.5426], ["Ga", 0.0, 0.5, 0.4998], ["Ga", 0.1667, 0.8333, 0.4998], ["Ga", 0.0, 0.0, 0.4998], ["Ga", 0.1667, 0.3333, 0.4998], ["Ga", 0.3333, 0.6667, 0.4998], ["Ga", 0.3333, 0.1667, 0.4998], ["Ga", 0.5, 0.5, 0.4998], ["Ga", 0.6667, 0.8333, 0.4998], ["Ga", 0.5, 0.0, 0.4998], ["Ga", 0.6667, 0.3333, 0.4998], ["Ga", 0.8333, 0.6667, 0.4998], ["Ga", 0.8333, 0.1667, 0.4998], ["N", 0.1667, 0.6667, 0.4859], ["N", 0.3333, 1.0, 0.4859], ["N", 0.1667, 0.1667, 0.4859], ["N", 0.3333, 0.5, 0.4859], ["N", 0.5, 0.8333, 0.4859], ["N", 0.5, 0.3333, 0.4859], ["N", 0.6667, 0.6667, 0.4859], ["N", 0.8333, 1.0, 0.4859], ["N", 0.6667, 0.1667, 0.4859], ["N", 0.8333, 0.5, 0.4859], ["N", 0.0, 0.8333, 0.4859], ["N", 1.0, 0.3333, 0.4859], ["Ga", 0.1667, 0.6667, 0.4431], ["Ga", 0.3333, 1.0, 0.4431], ["Ga", 0.1667, 0.1667, 0.4431], ["Ga", 0.3333, 0.5, 0.4431], ["Ga", 0.5, 0.8333, 0.4431], ["Ga", 0.5, 0.3333, 0.4431], ["Ga", 0.6667, 0.6667, 0.4431], ["Ga", 0.8333, 1.0, 0.4431], ["Ga", 0.6667, 0.1667, 0.4431], ["Ga", 0.8333, 0.5, 0.4431], ["Ga", 0.0, 0.8333, 0.4431], ["Ga", 1.0, 0.3333, 0.4431], ["N", 0.0, 0.5, 0.4291], ["N", 0.1667, 0.8333, 0.4291], ["N", 0.0, 0.0, 0.4291], ["N", 0.1667, 0.3333, 0.4291], ["N", 0.3333, 0.6667, 0.4291], ["N", 0.3333, 0.1667, 0.4291], ["N", 0.5, 0.5, 0.4291], ["N", 0.6667, 0.8333, 0.4291], ["N", 0.5, 0.0, 0.4291], ["N", 0.6667, 0.3333, 0.4291], ["N", 0.8333, 0.6667, 0.4291], ["N", 0.8333, 0.1667, 0.4291], ["Ga", 0.0, 0.5, 0.3863], ["Ga", 0.1667, 0.8333, 0.3863], ["Ga", 0.0, 0.0, 0.3863], ["Ga", 0.1667, 0.3333, 0.3863], ["Ga", 0.3333, 0.6667, 0.3863], ["Ga", 0.3333, 0.1667, 0.3863], ["Ga", 0.5, 0.5, 0.3863], ["Ga", 0.6667, 0.8333, 0.3863], ["Ga", 0.5, 0.0, 0.3863], ["Ga", 0.6667, 0.3333, 0.3863], ["Ga", 0.8333, 0.6667, 0.3863], ["Ga", 0.8333, 0.1667, 0.3863], ["N", 0.1667, 0.6667, 0.3723], ["N", 0.3333, 1.0, 0.3723], ["N", 0.1667, 0.1667, 0.3723], ["N", 0.3333, 0.5, 0.3723], ["N", 0.5, 0.8333, 0.3723], ["N", 0.5, 0.3333, 0.3723], ["N", 0.6667, 0.6667, 0.3723], ["N", 0.8333, 1.0, 0.3723], ["N", 0.6667, 0.1667, 0.3723], ["N", 0.8333, 0.5, 0.3723], ["N", 0.0, 0.8333, 0.3723], ["N", 1.0, 0.3333, 0.3723], ["H", 0.3333, 1.0, 0.35], ["H", 0.1667, 0.1667, 0.35], ["H", 0.3333, 0.5, 0.35], ["H", 0.5, 0.8333, 0.35], ["H", 0.6667, 0.6667, 0.35], ["H", 0.6667, 0.1667, 0.35], ["H", 0.8333, 0.5, 0.35], ["H", 0.0, 0.8333, 0.35], ["H", 1.0, 0.3333, 0.35], ["Ga", 0.0023, 0.5, 0.9993], ["Ga", 0.1673, 0.8362, 0.0006], ["Ga", 0.9999, 0.0027, 0.0007], ["Ga", 0.1717, 0.3353, 0.9956], ["Ga", 0.3323, 0.6664, 0.9988], ["Ga", 0.3333, 0.168, 0.0005], ["Ga", 0.5022, 0.5026, 0.9998], ["Ga", 0.6701, 0.8364, 0.9996], ["Ga", 0.5002, 0.9974, 0.0023], ["Ga", 0.668, 0.3327, 0.0014], ["Ga", 0.834, 0.6673, 0.9991], ["Ga", 0.8366, 0.168, 0.0016], ["N", 0.1673, 0.6692, 0.0136], ["N", 0.3333, 0.0007, 0.0148], ["N", 0.1677, 0.1697, 0.0139], ["N", 0.3361, 0.5029, 0.0135], ["N", 0.5006, 0.8304, 0.0137], ["N", 0.5022, 0.335, 0.014], ["N", 0.6692, 0.6686, 0.0134], ["N", 0.8342, 0.0009, 0.0146], ["N", 0.6679, 0.1658, 0.0152], ["N", 0.8343, 0.5008, 0.0136], ["N", 0.9987, 0.834, 0.014], ["N", 0.0059, 0.3353, 0.0137], ["Ga", 0.1669, 0.6669, 0.0564], ["Ga", 0.3328, 0.0002, 0.0571], ["Ga", 0.1668, 0.1682, 0.0563], ["Ga", 0.333, 0.4999, 0.056], ["Ga", 0.4997, 0.8319, 0.0566], ["Ga", 0.5001, 0.3337, 0.0567], ["Ga", 0.667, 0.6667, 0.0563], ["Ga", 0.8335, 0.0001, 0.057], ["Ga", 0.6671, 0.1667, 0.0573], ["Ga", 0.834, 0.5005, 0.0565], ["Ga", 0.9995, 0.8333, 0.0566], ["Ga", 0.0022, 0.3341, 0.0562], ["N", 0.0, 0.5, 0.0708], ["N", 0.1667, 0.8333, 0.0708], ["N", 0.0, 0.0, 0.0708], ["N", 0.1667, 0.3333, 0.0708], ["N", 0.3333, 0.6667, 0.0708], ["N", 0.3333, 0.1667, 0.0708], ["N", 0.5, 0.5, 0.0708], ["N", 0.6667, 0.8333, 0.0708], ["N", 0.5, 0.0, 0.0708], ["N", 0.6667, 0.3333, 0.0708], ["N", 0.8333, 0.6667, 0.0708], ["N", 0.8333, 0.1667, 0.0708], ["Ga", 0.0, 0.5, 0.1136], ["Ga", 0.1667, 0.8333, 0.1136], ["Ga", 0.0, 0.0, 0.1136], ["Ga", 0.1667, 0.3333, 0.1136], ["Ga", 0.3333, 0.6667, 0.1136], ["Ga", 0.3333, 0.1667, 0.1136], ["Ga", 0.5, 0.5, 0.1136], ["Ga", 0.6667, 0.8333, 0.1136], ["Ga", 0.5, 0.0, 0.1136], ["Ga", 0.6667, 0.3333, 0.1136], ["Ga", 0.8333, 0.6667, 0.1136], ["Ga", 0.8333, 0.1667, 0.1136], ["N", 0.1667, 0.6667, 0.1276], ["N", 0.3333, 1.0, 0.1276], ["N", 0.1667, 0.1667, 0.1276], ["N", 0.3333, 0.5, 0.1276], ["N", 0.5, 0.8333, 0.1276], ["N", 0.5, 0.3333, 0.1276], ["N", 0.6667, 0.6667, 0.1276], ["N", 0.8333, 1.0, 0.1276], ["N", 0.6667, 0.1667, 0.1276], ["N", 0.8333, 0.5, 0.1276], ["N", 0.0, 0.8333, 0.1276], ["N", 1.0, 0.3333, 0.1276], ["Ga", 0.1667, 0.6667, 0.1703], ["Ga", 0.3333, 1.0, 0.1703], ["Ga", 0.1667, 0.1667, 0.1703], ["Ga", 0.3333, 0.5, 0.1703], ["Ga", 0.5, 0.8333, 0.1703], ["Ga", 0.5, 0.3333, 0.1703], ["Ga", 0.6667, 0.6667, 0.1703], ["Ga", 0.8333, 1.0, 0.1703], ["Ga", 0.6667, 0.1667, 0.1703], ["Ga", 0.8333, 0.5, 0.1703], ["Ga", 0.0, 0.8333, 0.1703], ["Ga", 1.0, 0.3333, 0.1703], ["N", 0.0, 0.5, 0.1843], ["N", 0.1667, 0.8333, 0.1843], ["N", 0.0, 0.0, 0.1843], ["N", 0.1667, 0.3333, 0.1843], ["N", 0.3333, 0.6667, 0.1843], ["N", 0.3333, 0.1667, 0.1843], ["N", 0.5, 0.5, 0.1843], ["N", 0.6667, 0.8333, 0.1843], ["N", 0.5, 0.0, 0.1843], ["N", 0.6667, 0.3333, 0.1843], ["N", 0.8333, 0.6667, 0.1843], ["N", 0.8333, 0.1667, 0.1843], ["Ga", 0.0, 0.5, 0.2271], ["Ga", 0.1667, 0.8333, 0.2271], ["Ga", 0.0, 0.0, 0.2271], ["Ga", 0.1667, 0.3333, 0.2271], ["Ga", 0.3333, 0.6667, 0.2271], ["Ga", 0.3333, 0.1667, 0.2271], ["Ga", 0.5, 0.5, 0.2271], ["Ga", 0.6667, 0.8333, 0.2271], ["Ga", 0.5, 0.0, 0.2271], ["Ga", 0.6667, 0.3333, 0.2271], ["Ga", 0.8333, 0.6667, 0.2271], ["Ga", 0.8333, 0.1667, 0.2271], ["N", 0.1667, 0.6667, 0.2411], ["N", 0.3333, 1.0, 0.2411], ["N", 0.1667, 0.1667, 0.2411], ["N", 0.3333, 0.5, 0.2411], ["N", 0.5, 0.8333, 0.2411], ["N", 0.5, 0.3333, 0.2411], ["N", 0.6667, 0.6667, 0.2411], ["N", 0.8333, 1.0, 0.2411], ["N", 0.6667, 0.1667, 0.2411], ["N", 0.8333, 0.5, 0.2411], ["N", 0.0, 0.8333, 0.2411], ["N", 1.0, 0.3333, 0.2411], ["H", 0.3333, 1.0, 0.2634], ["H", 0.1667, 0.1667, 0.2634], ["H", 0.3333, 0.5, 0.2634], ["H", 0.5, 0.8333, 0.2634], ["H", 0.6667, 0.6667, 0.2634], ["H", 0.6667, 0.1667, 0.2634], ["H", 0.8333, 0.5, 0.2634], ["H", 0.0, 0.8333, 0.2634], ["H", 1.0, 0.3333, 0.2634], ["O", 0.0387, 0.1634, 0.7724], ["O", 0.268, 0.1696, 0.7531], ["Al", 0.3852, 0.8838, 0.8629], ["Sc", 0.2493, 0.3027, 0.7801], ["Sc", 0.4122, 0.6299, 0.7767], ["O", 0.3929, 0.1018, 0.7012], ["Al", 0.8676, 0.8362, 0.681], ["O", 0.4767, 0.4763, 0.7816], ["N", 0.5372, 0.8617, 0.7013], ["O", 0.0458, 0.6643, 0.7934], ["O", 0.8407, 0.1743, 0.9611], ["N", 0.8282, 0.9649, 0.704], ["Al", 0.4993, 0.8416, 0.6624], ["Sc", 0.3344, 0.4709, 0.6771], ["O", 0.692, 0.1774, 0.7042], ["O", 0.0062, 0.6765, 0.8947], ["Sc", 0.6665, 0.6745, 0.9361], ["O", 0.5765, 0.72, 0.812], ["Sc", 0.878, 0.3522, 0.6853], ["O", 0.3255, 0.9146, 0.7999], ["Sc", 0.9992, 0.6705, 0.9392], ["O", 0.0003, 0.8384, 0.7053], ["O", 0.3329, 0.2229, 0.8132], ["O", 0.684, 0.6017, 0.8947], ["Sc", 0.4582, 0.835, 0.932], ["O", 0.6674, 0.2968, 0.9604], ["Al", 0.177, 0.6815, 0.668], ["O", 0.8144, 0.6884, 0.6544], ["O", 0.457, 0.4405, 0.8528], ["O", 0.6863, 0.8469, 0.9593], ["Sc", 0.6692, 0.5135, 0.6769], ["O", 0.8089, 0.028, 0.8183], ["Al", 0.3606, 0.347, 0.9438], ["Sc", 0.3429, 0.1281, 0.8907], ["N", 0.3382, 0.1675, 0.9581], ["O", 0.1728, 0.3176, 0.6545], ["O", 0.6538, 0.8546, 0.6507], ["O", 0.6433, 0.3444, 0.8723], ["Al", 0.356, 0.7634, 0.7167], ["O", 0.4215, 0.3331, 0.9081], ["O", 0.3914, 0.3969, 0.7078], ["Sc", 0.6613, 0.1699, 0.8854], ["O", 0.0237, 0.3195, 0.706], ["O", 0.2109, 0.1686, 0.8673], ["O", 0.4958, 0.1206, 0.9123], ["O", 0.8367, 0.1655, 0.6594], ["Al", 0.6319, 0.8958, 0.8184], ["Sc", 0.7986, 0.4126, 0.8413], ["O", 0.7802, 0.2956, 0.7595], ["N", 0.9983, 0.4918, 0.9574], ["O", 0.2415, 0.4586, 0.7578], ["O", 0.3351, 0.1252, 0.6507], ["O", 0.0089, 0.0141, 0.9599], ["O", 0.157, 0.8141, 0.6503], ["O", 0.5656, 0.3407, 0.7276], ["O", 0.9961, 0.9804, 0.6556], ["O", 0.0292, 0.5306, 0.7402], ["Al", 0.8364, 0.3225, 0.9473], ["O", 0.8306, 0.3016, 0.9097], ["O", 0.0347, 0.5161, 0.6561], ["O", 0.4217, 0.0575, 0.8565], ["O", 0.6336, 0.3128, 0.6556], ["Sc", 0.6524, 0.8423, 0.8849], ["O", 0.9939, 0.9183, 0.7841], ["O", 0.3368, 0.6934, 0.6515], ["O", 0.5941, 0.9806, 0.7911], ["Sc", 0.848, 0.0244, 0.9344], ["Sc", 0.0586, 0.0372, 0.7464], ["Sc", 0.9847, 0.322, 0.8831], ["Sc", 0.7699, 0.1902, 0.7987], ["O", 0.8327, 0.5004, 0.6959], ["O", 0.9783, 0.1447, 0.8987], ["Al", 0.2863, 0.3012, 0.842], ["Sc", 0.9485, 0.6507, 0.7237], ["Sc", 0.8729, 0.7292, 0.8733], ["O", 0.5042, 0.5078, 0.6529], ["O", 0.3115, 0.6698, 0.9579], ["N", 0.1452, 0.31, 0.8239], ["N", 0.2091, 0.3648, 0.9549], ["O", 0.2541, 0.6084, 0.8074], ["O", 0.5247, 0.7127, 0.9127], ["O", 0.1417, 0.5118, 0.9049], ["O", 0.5792, 0.7042, 0.7484], ["O", 0.939, 0.3957, 0.8025], ["O", 0.6479, 0.2646, 0.8138], ["Al", 0.0477, 0.0451, 0.8838], ["O", 0.2219, 0.7869, 0.7006], ["Al", 0.136, 0.4605, 0.7297], ["Sc", 0.9985, 0.0644, 0.8137], ["O", 0.2186, 0.7642, 0.8488], ["Al", 0.9086, 0.4756, 0.7707], ["Al", 0.1596, 0.0118, 0.9473], ["O", 0.145, 0.8498, 0.9597], ["Al", 0.1447, 0.6452, 0.8806], ["N", 0.8142, 0.5832, 0.7605], ["Al", 0.1044, 0.4503, 0.8209], ["Al", 0.7167, 0.0379, 0.6904], ["Al", 0.3643, 0.2308, 0.7199], ["Al", 0.443, 0.9398, 0.7715], ["O", 0.8137, 0.2388, 0.8543], ["O", 0.5443, 0.8884, 0.852], ["O", 0.1483, 0.0023, 0.909], ["O", 0.5149, 0.4979, 0.9589], ["Sc", 0.906, 0.7194, 0.7961], ["O", 0.4865, 0.9946, 0.9622], ["O", 0.1616, 0.1219, 0.7035], ["Sc", 0.5867, 0.5489, 0.8199], ["O", 0.325, 0.8022, 0.8976], ["Sc", 0.6117, 0.5312, 0.7457], ["Sc", 0.4407, 0.1284, 0.8122], ["Sc", 0.027, 0.157, 0.6819], ["Al", 0.4987, 0.1512, 0.949], ["Al", 0.208, 0.7402, 0.8104], ["O", 0.3697, 0.7773, 0.7545], ["O", 0.2655, 0.5824, 0.7042], ["Al", 0.6295, 0.2262, 0.7372], ["O", 0.4932, 0.1039, 0.7592], ["N", 0.7894, 0.6078, 0.8339], ["Al", 0.4898, 0.1472, 0.6685], ["O", 0.8334, 0.6634, 0.9578], ["O", 0.5043, 0.0027, 0.6523], ["O", 0.0433, 0.4957, 0.8541], ["O", 0.8276, 0.8619, 0.9055], ["O", 0.7047, 0.6742, 0.7043], ["Al", 0.5583, 0.4354, 0.8834], ["Sc", 0.1911, 0.9666, 0.6825], ["Al", 0.1731, 0.5026, 0.9428], ["O", 0.6619, 0.9938, 0.9085], ["O", 0.9668, 0.9278, 0.8537], ["Al", 0.6594, 0.8037, 0.7174]]}, "definitions": "The barrier for holes is the channel's valence edge less the insulator's, and that for electrons is the insulator's conduction edge less the channel's. By our own rule, the glass's valence edge passes over one filled level for every 20 anions, which in oxides usually puts it 0.2 to 0.7 eV under the highest, and with nitrogen can put it further. Its conduction edge passes over up to as many empty levels that are spread over fewer than ten atoms.", "run_times": ["r²SCAN and HSE06 on the channel's crystal (4 atoms): 11 s on 16 vCPUs (Intel Xeon).", "melt, quench and vibrations of the glass with PET-MAD, 6 runs (117 atoms): 1,244 to 2,709 s each on 4 vCPUs (AMD EPYC, Intel Xeon).", "r²SCAN relaxation of the glass in the DFT code, 6 runs (117 atoms): 104 to 461 s each on 16 vCPUs (AMD EPYC, Intel Xeon).", "levels of the glass in the DFT code, once with HSE06 and twice with dielectric-dependent PBE0, 6 runs (117 atoms): 221 to 596 s each on 16 vCPUs (AMD EPYC, Intel Xeon).", "melt and quench of the insulator on the channel with PET-MAD, 10 runs (298 atoms): 1,345 to 2,176 s each on 16 vCPUs (AMD EPYC).", "r²SCAN relaxation of the stack in the DFT code, 10 runs (388 atoms): 337 to 770 s each on 16 vCPUs (Intel Xeon)."]}